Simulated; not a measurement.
{"property": "migration barrier of a dopant or an impurity", "host": "Mo", "host_structure": "bcc", "guest": "Cu", "defect": "Cu on a site of Mo, paired with a vacancy of Mo", "definition": "The highest point of the lowest path that was found on which the guest can travel without end in at least one direction, counted from the defect's lowest form (a form is a relaxed local minimum). As for diffusion in equilibrium, the path needn't pass through that form, though a guest that starts there has to get out of it first. Only paths on which the vacancy stays within 4.5 Å of the guest's site count, so the path has any way that the vacancy needs round the guest as well as their exchange. It leaves out the energy to form the vacancy.", "method": "Plane-wave PAW DFT in our DFT code, on the host's r²SCAN lattice, with the supercell fixed and all atoms free. Forms were relaxed from many starts and joined by climbing-image elastic bands, in r²SCAN at 420 eV, in 128 sites with 2×2×2 k-points. In all it took 11 relaxations and 12 bands in r²SCAN. r²SCAN's barrier is from single points on the deciding structures, at 520 eV with 4×4×4 k-points. It has no spin polarisation. There is no zero-point, thermal, spin–orbit or added dispersion term.", "known_errors": "r²SCAN missed 10 measured activation energies of solutes in Cu and Al by 0.23 eV on average (at worst 0.56 too low). No other host was checked. The search can miss a lower form or path. A second one, with other random starts and twice the effort, moved 3 of 97 barriers by over 0.1 eV. VASP, on the same structures, came within 0.02 eV of 18 r²SCAN barriers of closed-shell defects in hosts with a gap, on average, and 0.11 at worst.", "migration_barrier_eV": {"r2SCAN": 1.45}, "r2SCAN_barrier_is_for_travel": "in all three dimensions", "highest_hop_in_which_the_guest_moves": {"top_over_the_lowest_form_eV": {"r2SCAN": 0.6}, "top_over_its_own_lower_end_in_r2SCAN_as_relaxed_eV": 0.55}, "diffusion_by_thermal_vacancies": {"about": "The activation energy is the formation energy, less the binding (positive if they attract), plus the migration barrier, all in r²SCAN.", "r2SCAN_vacancy_formation_eV": 3.07, "r2SCAN_binding_of_the_lowest_pair_eV": 0.19, "r2SCAN_activation_energy_eV": 4.33}, "directions": {"about": "These are r²SCAN's as relaxed, and those by extent count from form A. Directions and planes are in the conventional cell, and stand for their equivalents, which together may span more dimensions than one path does. All but the lowest had a lighter search, and so are upper bounds.", "r2SCAN_barriers_by_extent_of_travel_eV": {"in all three dimensions": 1.37}}, "path": {"about": "Structures and energies here are r²SCAN's as relaxed, before the final single points, and energies count from form A. A letter stands for all of a form's copies by symmetry, and a hop may be taken either way. Up to five of the lowest forms are listed, with those on the path. Other atoms than those named may lie well off their sites.", "forms": {"A": {"r2SCAN_energy_eV": 0.0, "is": "Cu on a site of Mo, with a site of Mo empty 2.7 Å from its own. Nearest to the guest are 13 Mo at 2.71 to 3.18 Å."}, "B": {"r2SCAN_energy_eV": 0.18, "is": "Cu on a site of Mo, with a site of Mo empty 4.5 Å from its own. Nearest to the guest are 8 Mo at 2.74 to 2.75 Å and 6 Mo at 3.08 to 3.11 Å."}, "C": {"r2SCAN_energy_eV": 0.27, "is": "Cu on a site of Mo, with a site of Mo empty 3.1 Å from its own. Nearest to the guest are 8 Mo at 2.73 to 2.75 Å and 5 Mo at 3.09 to 3.12 Å."}}, "hops": [{"hop": 1, "between": ["A", "C"], "largest_moves": "Mo by 2.6 Å", "r2SCAN_energies_along_it_eV": [0.0, 0.38, 1.16, 1.37, 1.27, 1.02, 0.63, 0.27], "is_the_highest": true}, {"hop": 2, "between": ["A", "A"], "largest_moves": "Cu by 2.5 Å", "r2SCAN_energies_along_it_eV": [0.0, 0.12, 0.42, 0.55, 0.4, 0.13, 0.0]}], "a_sequence_of_hops_that_repeats": [1, 1, 2], "at_the_highest_saddle": "Nearest to the guest are 8 Mo at 2.65 to 2.79 Å and at least 4 Mo at 3.02 to 3.15 Å."}, "r2SCAN_as_relaxed_by_sites_in_the_supercell_eV": {"128": 1.37}, "structures": {"about": "The cells are the host's r²SCAN ones. The atoms are those within 4.5 Å of the guest, in Å from it, as r²SCAN relaxed them. The saddle needn't lie beside the lowest form.", "space_group": "Im-3m (229)", "conventional_cell_ang": [[3.151, 0.0, 0.0], [0.0, 3.151, 0.0], [0.0, 0.0, 3.151]], "supercell_ang": [[0.0, 12.605, 0.0], [12.605, 0.0, 0.0], [0.0, 0.0, -12.605]], "lowest_form": ["Cu 0.00 0.00 0.00", "Mo 1.52 1.52 1.65", "Mo 1.52 -1.65 -1.52", "Mo -1.65 1.52 -1.52", "Mo 1.50 -1.64 1.64", "Mo -1.64 1.50 1.64", "Mo -1.64 -1.64 -1.50", "Mo -1.65 -1.65 1.65", "Mo 3.01 -0.05 0.05", "Mo -0.05 -0.05 -3.01", "Mo -0.05 3.01 0.05", "Mo -0.07 -3.18 0.07", "Mo -0.07 -0.07 3.18", "Mo -3.18 -0.07 0.07", "Mo 3.07 3.07 0.07", "Mo 3.07 -0.07 -3.07", "Mo -0.07 3.07 -3.07", "Mo 3.07 -3.22 0.07", "Mo 3.07 -0.07 3.22", "Mo -0.07 -3.22 -3.07", "Mo -0.07 3.08 3.22", "Mo -3.23 -0.07 -3.07", "Mo -3.23 3.08 0.07"], "highest_saddle": ["Cu 0.00 0.00 0.00", "Mo 2.51 0.61 -0.61", "Mo -1.50 1.56 -1.56", "Mo -1.51 -1.62 -1.55", "Mo -1.51 1.55 1.62", "Mo -1.52 -1.62 1.62", "Mo 1.66 -1.57 1.57", "Mo 1.63 -1.65 -1.55", "Mo 1.63 1.55 1.65", "Mo 0.11 -0.01 -3.02", "Mo 0.11 3.02 0.01", "Mo -3.04 -0.03 0.03", "Mo 0.06 -3.15 0.04", "Mo 0.06 -0.04 3.15", "Mo -3.07 -0.03 -3.12", "Mo -3.07 3.12 0.03", "Mo 0.07 3.11 -3.11", "Mo -3.08 -0.03 3.18", "Mo -3.08 -3.18 0.03", "Mo 0.07 -3.19 -3.12", "Mo 0.07 3.12 3.19", "Mo 0.07 -3.18 3.18", "Mo 3.22 -3.14 0.03", "Mo 3.22 -0.03 3.14"]}, "warnings_in_any_run_including_those_set_aside": {"cutoff_below_recommended": "The cutoff of 420 eV is below the recommended 500 eV."}, "run_times": ["a stretch of the search, which is many r²SCAN relaxations and elastic bands, in our DFT code, 3 runs (127 atoms): 1,232 to 6,031 s each on 32 vCPUs (AMD EPYC).", "r²SCAN single point, at the higher cutoff and on the finer mesh, in our DFT code, 6 runs (127 atoms): 256 to 353 s each on 16 vCPUs (AMD EPYC).", "r²SCAN single point, at the higher cutoff and on the finer mesh, in our DFT code, 6 runs (127 atoms): 525 to 613 s each on 32 vCPUs (AMD EPYC).", "r²SCAN relaxation and single point of a cell without the pair, in our DFT code, 3 runs (127 to 128 atoms): 394 to 460 s each on 16 vCPUs (AMD EPYC).", "r²SCAN relaxation and single point of a cell without the pair, in our DFT code, 3 runs (127 to 128 atoms): 544 to 641 s each on 32 vCPUs (AMD EPYC)."]}